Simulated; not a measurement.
{"title": "H• breaking the Si–Si back bond of (*Ge)(*Si)SiH₂, on Si₀.₅Ge₀.₅(100)-(2×1), with one H on each dimer atom (after 1 H₂), at site 2", "sort": "a radical's attack on a back bond", "process": "chemical etching, by neutral molecules or atoms in a vacuum, with no ions, light or solvent", "equation": "(*Ge)(*Si)SiH₂ + H(g) → (*Ge)SiH₃ + *Si•", "notation": "A star marks an atom that is bound to the rest of the solid, a dot a dangling bond, and (g) one molecule or atom in the gas.", "surface": "Si₀.₅Ge₀.₅(100)-(2×1), with one H on each dimer atom. The surface had already been through (*Ge)(*GeH)(*Si)SiH + H₂(g) → (*Ge)(*Si)SiH₂ + *GeH₂. Each earlier step gave the lowest such product that a search found, whatever its barrier.", "molecules": ["H, hydrogen atom"], "series": [{"series": "A radical breaks one of a surface atom's bonds (the etchant: H; the surface: Si₀.₅Ge₀.₅(100)-(2×1), with one H on each dimer atom; the site: 2; the atom's end groups: H₂; the atom's bonds to the solid: 2; the atom that the radical attacks: the reacting one; the earlier steps: 1 × H₂; the kind of bond: one to the solid)", "what_changes": "the bond", "here": "to *Si (a back bond)"}, {"series": "A radical breaks one of a surface atom's bonds (the etchant: H; the atom's end groups: H₂; the atom's bonds to the solid: 2; the atom that the radical attacks: the reacting one; the earlier steps: 1 × H₂; the kind of bond: one to the solid)", "what_changes": "the surface and its site, and where an atom has unlike bonds the one that breaks", "here": "Si₀.₅Ge₀.₅(100)-(2×1), with one H on each dimer atom; site 2; (*Ge)(*Si)SiH₂; bond to *Si (a back bond)"}, {"series": "A radical breaks one of a surface atom's bonds (the etchant: H; the surface: Si₀.₅Ge₀.₅(100)-(2×1), with one H on each dimer atom; the site: 2; the atom's end groups at first: H; the atom that the radical attacks: the reacting one; the kind of bond: one to the solid; the earlier steps' gas: H₂)", "what_changes": "the number of earlier steps on that atom, and where an atom has unlike bonds the one that breaks", "here": "1, (*Ge)(*Si)SiH₂, bond to *Si (a back bond)"}], "method": {"slab": "The slab was cut from the bulk crystal, with 7 atomic layers and an H-capped back. The lowest 2 layers and their H are held. For this record DFT relaxed all but the 32 held atoms of the slab's 82 (Ge₂₈Si₂₈H₂₆), in a periodic cell of 11.07 by 11.07 Å at 90° (1.22 nm²) that is 25 Å high. The cell's sides and the held atoms' places were set beforehand, with our DFT code, another plane-wave PAW code.", "dft": "Plane-wave PAW DFT in VASP 6.6.1, with a cutoff of 500 eV, a 2×2 mesh of k-points shifted from Γ by 0.5 and 0.5 of a step, Gaussian smearing of 0.01 eV and a dipole correction. Each gas is one molecule in a box, at the same cutoff. The PAW datasets are VASP's Ge_GW, H_GW and Si, whose projectors are applied in real space on slabs. Structures were converged on r²SCAN+rVV10's own forces, to 0.03 eV/Å unless a doubt says otherwise, by our optimiser, in which a learned potential only chooses the next point. Each energy is then a single point from a fresh start, with its total moment held at a whole number. Where a closed shell on a slab had orbitals that polarise easily, or a narrow gap, a start with opposed moments was tried too, and a triplet if that won, if the gap was narrow or, in r²SCAN+rVV10, if one atom had filled and empty levels close together. A molecule with a small gap was tried at other total moments. Other methods began from r²SCAN+rVV10's moments, and on a slab kept an open shell's total. The lowest state is given, and that search can miss a lower one. The values in HSE06-D3(BJ), rev-vdW-DF2 and RPBE are such single points on r²SCAN+rVV10's structures, and not those methods' own minima or saddles. RPBE has no dispersion term, so can put a state that dispersion binds, as it does a large adsorbed molecule, far too high. Short launches in RPBE start each run, seed its spins, and print the charges of r²SCAN+rVV10's orbitals, which they then hold still. Their energies and forces, of which VASP can warn, aren't used. HSE06's exact exchange is on VASP's coarser grid (PRECFOCK = Fast), which by an estimate puts about 1% of such cases off by 0.02 to 0.05 eV, or over 10% of a small value.", "search": "Paths were searched with the potential PET-MAD (PET-MAD-S 1.6, learned from r²SCAN without spin), with D3(BJ) added. From 1 choice of reacting atoms it relaxed 80 poses with the bonds half made, tried to climb from 4 of them to saddles, and drove the bonds from 26 other starts, and found 0 paths. The lowest paths, if any, were then tried in DFT. A lower path, or another reaction altogether, may exist. Any barrier between the gas and the path's start wasn't searched for in DFT. Beside those counts, a second search from 26 new starts, with another learned potential, offered DFT no further path. Paths that begin after some other reaction were refused. That was so for 7 of the first search's tries, so another reaction may come first. The lowest product was also sought by a second search, from new starts. Products with no other broken bond were also sought from every side of the bond. The searches for paths gave DFT none of this step. In a further try DFT led the etchant to the bond along 5 open lines, which PET-MAD had helped to choose. On a line, one of the etchant's atoms was held near points 0.2 Å apart while the rest relaxed roughly, and was then let go. Saddles were sought freely from the humps of any line that ended as asked. Of 5 starts, 3 gave the step's new bonds with no other change, and 2 took the etchant to another atom or bond. The path that is given came from that try.", "clusters": "A value “on a cluster” is the slab's in HSE06-D3(BJ), plus the named method's less HSE06-D3(BJ)'s on H15Ge2Si4, which is cut from each structure around the reacting atoms, with H on its 11 cut bonds. A gas is its own cluster. Those runs are PySCF's, all-electron and scalar-relativistic (X2C), with density fitting and no counterpoise correction. The functionals are in x2c-TZVPPall with added diffuse functions, and the VV10 and rVV10 terms are evaluated on densities that were converged without them. CCSD(T) is on restricted Hartree–Fock orbitals in x2c-TZVPPall, with a frozen core, and without the empty natural orbitals that MP2 and HSE06 hardly fill. MP2 adds those orbitals and the step to x2c-QZVPPall with diffuse functions, without extrapolating. Whatever the cluster leaves out, such as most of a molecule's binding by dispersion, stays the hybrid's. As a test of the cut, the change from r²SCAN+rVV10 to HSE06-D3(BJ) in the reaction energy differs by 0.04 eV between cluster and slab, or 4% of that value. In six steps of deposition, ωB97M-V's values on a cluster lay a mean 0.07 eV (6%) from its values on the whole slab in our DFT code, mostly binding more, and 0.19 eV (25%) for one adsorption.", "zero_point_terms": "They are harmonic, from the vibrations of 10 atoms at and around the reacting bonds, with all the others held. DFT's are from central differences of 0.03 Å, which soften the turning of an X–H, so that a free H₂'s or HF's reads up to about 200i cm⁻¹. "}, "known_errors": ["For five abstractions of H from silanes and germane by H or Br atoms in the gas, whose measured activation energies are 0.03 to 0.22 eV, r²SCAN+rVV10 and HSE06-D3(BJ) gave no barrier, and CCSD(T) on r²SCAN+rVV10's paths was 67% too low, so all missed our mark. The highest step of one atom's removal didn't predict the measured activation energies of eight whole etches of Si and SiO₂, and missed our mark. Three of those, all by halogens or their atoms, had a stage for which no path to a stable product was found, and the other five were off by 0.8 eV on average (about 80%). These checks, and any counts of repeated searches, are from calculations in our DFT code, another code. The quickest 26 of 28 steps that were searched afresh in both codes had the same sort of outcome, though in one a search found only a part of the path. Their r²SCAN+rVV10 barriers and other energies differed by a mean 0.018 eV (under 2%), and by at most 0.05 eV but for two reaction energies (0.13 and 0.28 eV), whose searches probably found different products. The other 2 weren't compared.", "In a random 44 steps with a whole barrier, a harder search from another seed moved that by a mean 0.04 eV (3%), and lowered no highest saddle by over 0.05 eV, but in two it found only a barrier 0.3 or 0.5 eV (5 or 48%) higher. Of eight with a partial or stray path, it lowered one by 1.05 eV (75% of those barriers' mean). Of 11 with no barrier, it gave a saddle in one. ", "Energies are electronic ones, extrapolated to no smearing, with no zero-point, thermal or entropy terms and no spin–orbit coupling. They hold for this slab and coverage, and the slab's size wasn't varied for this case.", "A surface that earlier steps prepared may not be in its lowest form. "], "doubts": ["Semilocal DFT spreads an unpaired electron too widely, which usually lowers a radical's barriers, and can remove them.", "The alloy is one random arrangement, with each layer half Ge and every dimer Si–Ge, whereas Ge gathers at a real face."], "reacting_bonds": {"mechanism_searched": "The radical binds to the reacting Si atom, and the bond parts. An attack on the bond's other atom is another step.", "site_and_mechanism": "directly", "bonds_to_form": ["Si49–H83"], "bonds_to_break": ["Si49–Si42"]}, "outcome": "No barrier was found along this path. DFT followed it to the reacted state. It starts 0.06 eV below the reactants apart, with the gas's nearest atom 2.6 Å from one of the surface's. The etchant was led in along one line, and was let go 2.0 Å from the atom at which it was aimed. From any point to a later one the energy rose by no more than 0.01 eV. A free etchant may well be drawn to another atom first.", "values": [{"quantity": "barrier from the path's start to its end", "definition": "No saddle was found, in r²SCAN+rVV10. The other methods didn't test that.", "eV": {"r²SCAN+rVV10": 0.0}}, {"quantity": "reaction energy", "definition": "The energy of the path's end less that of the reactants apart. It's negative where the step releases energy. The product is the minimum in which this path ends, and may not be the lowest.", "eV": {"r²SCAN+rVV10": -1.09, "CCSD(T) on a cluster": -1.07, "HSE06-D3(BJ)": -1.04, "rev-vdW-DF2": -1.2, "RPBE": -1.02, "ωB97M-V on a cluster": -1.1}, "agreement": "The slab's 3 methods with dispersion agree on the sign, and span 0.16 eV, or 15% of r²SCAN+rVV10's value. RPBE, without dispersion, has the same sign as r²SCAN+rVV10.", "zero_point_term_to_add_eV": {"r²SCAN+rVV10": 0.19}}], "notes": ["A separate search over sites and conformers found no product of this equation alone that lies more than 0.05 eV below this path's."], "states": {"about": "All of these are r²SCAN+rVV10's, unless a key names another method. An atom's number is its place in the cell, and a bonded neighbour is any atom within about 1.3 times the sum of the covalent radii, which at a saddle can be a mere contact. Energies count from the surface before the step, with any arriving gas far away. Stiff vibrations are the harmonic ones above 1300 cm⁻¹, of the atoms around the reacting bonds alone. An atom's moment is that within its Voronoi cell. A slab's gap and edges are those of the whole thin slab at its k-points, surface states and underside included, so they aren't the material's own. Those points omit Γ, so they can overstate even the slab's gap, and serve only to compare states. The dipole is the whole cell's, and is positive where its positive end is on top. Bader's charges are left out where their basins were doubtful, and on a slab with covalent bonds between like atoms, where their signs can mislead. Hirshfeld's are on another scale, and are usually several times smaller. ", "in_order": [{"state": "the surface before the step", "is": "a minimum", "lengths_Å": {"Si49–Si42": 2.35}, "stiff_vibrations_per_cm": [2083, 2158, 2193], "bonded_neighbours_Å": {"Si42": "Si49 2.35, Si37 2.36, Si34 2.38, Ge50 2.42", "Si49": "H81 1.49, H73 1.49, Si42 2.35, Ge41 2.39"}, "hirshfeld_charges_e": {"Si42": 0.0, "Si49": 0.13}, "gap_eV": {"r²SCAN+rVV10": 1.75, "HSE06-D3(BJ)": 2.14}, "band_edges_from_the_vacuum_eV": {"r²SCAN+rVV10": {"highest_filled": -5.06, "lowest_empty": -3.32}, "HSE06-D3(BJ)": {"highest_filled": -5.26, "lowest_empty": -3.12}}, "dipole_e_Å": 0.01}, {"state": "the arriving gas", "is": "an atom of H", "bonded_neighbours_Å": {"H83": "none"}, "hirshfeld_charges_e": {"H83": 0.0}, "moments_muB": {"molecule": 1.0, "H83": 1.0}}, {"state": "the path's start", "is": "no minimum, but the outer end of the line along which the etchant was led", "energy_eV": -0.06, "lengths_Å": {"Si49–H83": 3.26, "Si49–Si42": 2.35}}, {"state": "the path's end", "is": "a minimum", "energy_eV": -1.09, "lengths_Å": {"Si49–H83": 1.49, "Si49–Si42": 3.36}, "stiff_vibrations_per_cm": [2089, 2156, 2191, 2222], "bonded_neighbours_Å": {"Si42": "Si37 2.33, Si34 2.36, Ge50 2.39", "Si49": "H81 1.48, H73 1.49, H83 1.49, Ge41 2.40", "H83": "Si49 1.49"}, "hirshfeld_charges_e": {"Si42": 0.03, "Si49": 0.18, "H83": -0.07}, "moments_muB": {"cell": 1.0, "Si42": 0.57}, "gap_eV": {"r²SCAN+rVV10": 0.85, "HSE06-D3(BJ)": 1.17}, "dipole_e_Å": -0.01}]}, "structures": {"about": "Positions in Å of the reacting groups and the atoms that hold them, with the vacuum along +z. The minima and saddles are r²SCAN+rVV10's. The slab is periodic in its plane, so two bonded atoms may be printed a cell apart.", "the path's start": "Si34 5.55 8.34 12.62; Si37 8.23 5.50 12.44; Ge41 4.19 4.11 13.96; Si42 6.95 6.88 13.86; Si49 5.48 5.67 15.23; Ge50 8.79 7.78 15.14; H73 4.53 6.65 15.84; H81 6.19 5.00 16.35; H83 3.67 5.39 17.93", "the path's end": "Si34 5.53 8.33 12.62; Si37 8.26 5.51 12.40; Ge41 4.15 4.11 14.01; Si42 7.02 6.91 13.78; Si49 4.77 5.52 15.85; Ge50 8.79 7.77 15.14; H73 4.62 6.96 15.52; H81 6.10 5.26 16.45; H83 3.73 5.20 16.87"}, "run_times": ["search for the lowest product with the learned potential PET-MAD and D3(BJ), 3 runs (82 to 83 atoms): 110 to 229 s each on 16 vCPUs (AMD EPYC, Intel Xeon).", "relaxations with the learned potential PET-MAD and D3(BJ) (82 atoms): 121 s on 8 vCPUs (AMD EPYC).", "search for the step's paths with the learned potential PET-MAD and D3(BJ), 2 runs (83 atoms): 337 to 864 s each on 16 vCPUs (AMD EPYC).", "starts for a second search with the learned potential PET-MAD and D3(BJ), 2 runs (83 atoms): 148 to 155 s each on 8 vCPUs (AMD EPYC).", "searches for saddles and their ends with a learned potential, and not DFT, 2 runs (83 atoms): 53 to 204 s each on one shared H100.", "search for open lines to the bond with the learned potential PET-MAD and D3(BJ) (83 atoms): 315 s on 16 vCPUs (AMD EPYC).", "first guesses at the step's saddles with the learned potential PET-MAD and D3(BJ) (83 atoms): 93 s on 16 vCPUs (Intel Xeon).", "relaxations with a learned potential, and not DFT (83 atoms): 28 s on one shared H100.", "checks of the proposed structures with the learned potential PET-MAD and D3(BJ) (83 atoms): 17 s on 8 vCPUs (Intel Xeon).", "search for an intact product with the learned potential PET-MAD and D3(BJ) (83 atoms): 254 s on 16 vCPUs (Intel Xeon).", "single points of a molecule or a capped cluster in HSE06-D3(BJ), ωB97M-V, r²SCAN+rVV10, in a triple-zeta basis, in PySCF, 3 runs (1 to 21 atoms): 7 to 463 s each on 8 vCPUs (AMD EPYC, Intel Xeon).", "CCSD(T) of a molecule or a capped cluster in a triple-zeta basis, with MP2 in a quadruple-zeta one, in PySCF (20 atoms): 388 s on 16 vCPUs (AMD EPYC).", "CCSD(T) of a molecule or a capped cluster in a triple-zeta basis, with MP2 in a quadruple-zeta one, in PySCF (1 atoms): 4 s on 8 vCPUs (AMD EPYC).", "CCSD(T) of a molecule or a capped cluster in a triple-zeta basis, with MP2 in a quadruple-zeta one, in PySCF, in which at least one calculation stopped for want of memory (21 atoms): 231 s on 16 vCPUs (Intel Xeon).", "CCSD(T) of a molecule or a capped cluster in a triple-zeta basis, with MP2 in a quadruple-zeta one, in PySCF (21 atoms): 3,084 s on 32 vCPUs (AMD EPYC)."]}